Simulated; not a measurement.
{"formula": "Nb8Ni2PdSb4", "space_group": "I-42m", "property": "optical response and colour of a metal", "method": {"name": "r²SCAN", "program": "dft", "known_error": "In our tests on 21 metals, its reflectance near 633 nm missed the measured one by 4 percentage points in the median, but by 19 to 28 in copper, TiN and AuAl₂, and in an earlier test by 38 in VN."}, "notes": ["The spectrum is that of independent particles, without local fields or spin–orbit coupling. The free electrons' damping isn't calculated, but taken as 0.1 eV. The transitions between bands are smeared by 0.1 eV, and their lifetimes, which would smooth peaks and dips, are left out.", "A reflectance is a flat surface's at normal incidence, and the colour is that of its mirror reflection in daylight. They and ε are means over polarisations. The film is free-standing and has that mean ε, and the sunlight is AM1.5G. The sphere is far smaller than the wavelength, and a value for a range is a mean over photon energy.", "The lowest plasmon is taken as the first energy at which ε₁ rises through zero with an ε₂ under 2, or under 5 if that zero is sharp. The strongest peak of energy loss can lie far higher. Over 8 eV ε₁ often grazes zero, so the plasmon can be many eV wide, and another zero could have counted. Its energy hasn't been tested against measurement."], "values": {"unscreened_plasma_energy_of_free_electrons_eV": 2.28, "least_unscreened_plasma_energy_over_polarisations_eV": 1.78, "polarisation_of_plasmon_and_onset": "along c", "lowest_plasmon_eV": 19.23, "interband_onset_eV": null, "reflectance_percent": {"450 nm": 53, "550 nm": 54, "633 nm": 54, "650 nm": 54}, "permittivity_at_633_nm": {"ε1": 4.1, "ε2": 23}, "interband_ε2": {"0.5 eV": 76, "0.75 eV": 54, "1 eV": 38, "1.25 eV": 35, "1.5 eV": 29, "2 eV": 23, "3 eV": 18, "5 eV": 12}, "colour_CIELAB": {"L*": 78, "a*": -1, "b*": 1, "C*": 1}, "sunlight_absorbed_by_an_opaque_piece_percent": 42, "daylight_through_a_10_nm_film_percent": 19, "width_of_hyperbolic_range_eV": 0.0, "absorption_of_a_small_sphere_in_water_um2_per_um3": {"400 to 700 nm": 12, "700 to 1350 nm": 4.4}, "mean_interband_ε2_from_800_to_2500_nm": 44}, "structure": {"cell": {"a": 10.529, "c": 4.898}, "sites": [["Nb", "16j", 0.0797, 0.2939, 0.2412], ["Ni", "4c", 0, 0.5, 0], ["Pd", "2a", 0, 0, 0], ["Sb", "8i", 0.1511, 0.1511, 0.7229]], "relaxed_in": "r²SCAN", "starting_structure": "a calculated one, made by putting other elements into a structure from the Materials Project or the Crystallography Open Database and relaxing it with the learned potential PET-OMat"}, "ground_state": {"method": "r²SCAN", "program": "dft", "energy_above_hull_meV_per_atom": 33, "magnetic_order": "none"}, "notes_on_the_results": {"notes": ["The free electrons' plasma energy is 2.28 eV (1.8 across c and 3.0 along c). The plasmon is given for light polarised along c, where the crystal conducts best. That polarisation's ε₁ first rises through zero at 1.25 eV, but with an ε₂ of 32 that is too damped to count as a plasmon. The lowest zero that is sharp, or has little loss, is the plasmon at 19.23 eV.", "For light polarised along c, the ε₂ of the transitions between bands is already over 1 at 0.3 eV, the lowest energy that is looked at, so no onset is given. A clear window, in which it stays under 1 just above the plasmon, is looked for only where the plasmon lies under 5 eV.", "The absorption of a small sphere of it in water has no strong, clear peak between 0.5 and 5 eV, but rises to 43 μm² per μm³ by 5 eV. The sphere's plasmon needs ε₁ near −3.5 and a small ε₂.", "From 0.3 eV, the lowest energy that is looked at, to 1.24 eV, ε₁ is negative for one polarisation and positive for another, and that is the widest of several such stretches. But to count as hyperbolic it has to be larger in size than ε₂ in both, and no such range is 0.05 eV wide. Within that stretch it comes nearest at 0.40 eV, where ε is 23 + 91i across c and −46 + 123i along c."]}, "run_times": {"this_property": ["r²SCAN single point with independent-particle optics (15 atoms, 320 k-points, 80-point k-mesh for the optics, 246 bands, k·p interpolation between the k-points): 3.5 min on 4 vCPUs (Intel Xeon)."]}}